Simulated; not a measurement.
{"formula": "NbBr5", "space_group": "P-1", "property": "an insulator's gap by GW with its levels iterated, and r²SCAN's screening held", "method": {"name": "evGW₀, starting from the crystal as relaxed in r²SCAN+rVV10", "program": "VASP 6.6.1; our DFT code", "as_run": ["evGW₀, by VASP on top of our DFT code's G₀W₀, on the structure that r²SCAN+rVV10 relaxed in our DFT code, without spin–orbit coupling or phonons. The levels in G are iterated, while the orbitals and the screening stay r²SCAN's."], "by_quantity": ["band gap, least direct gap: evGW₀"], "in_general": "The quasiparticle levels are put back into the Green's function until they reproduce themselves, while the orbitals and the screening stay r²SCAN's. That suits s and p semiconductors, and fails where r²SCAN's bands are poor. Spin–orbit coupling and phonons are left out. On nine simple solids it missed measured gaps, with phonons' effect removed, by 0.1 eV on average and 0.4 at worst. Our DFT code calculates the first step and VASP the further cycles. Our own scripts extrapolate the first step in plane waves and k-points, add the cycles' change, and interpolate onto denser bands."}, "notes": ["evGW₀, by VASP on top of our DFT code's G₀W₀, on the structure that r²SCAN+rVV10 relaxed in our DFT code, without spin–orbit coupling or phonons. The levels in G are iterated, while the orbitals and the screening stay r²SCAN's."], "values": {"band_gap_by_evGW₀_in_eV": 3.29, "least_direct_gap_by_evGW₀_in_eV": 3.37}, "structure": {"cell": {"a": 6.485, "b": 7.067, "c": 9.614, "alpha": 108.93, "beta": 90.89, "gamma": 116.15}, "sites": [["Nb", "2i", 0.1073, 0.2225, 0.2236], ["Br", "2i", 0.0763, 0.8139, 0.5621], ["Br", "2i", 0.1236, 0.6156, 0.8516], ["Br", "2i", 0.2479, 0.1873, 0.9547], ["Br", "2i", 0.3105, 0.0051, 0.2484], ["Br", "2i", 0.4559, 0.5861, 0.3348]], "relaxed_in": "r²SCAN+rVV10", "starting_structure": "a measured one from the Crystallography Open Database"}, "notes_on_the_results": {"notes": ["Band gap by evGW₀: 3.29 eV, indirect, from a point near k = (0.13, −0.09, 0) to a point near k = (0.29, 0.17, −0.33). The least direct gap is 3.37 eV, at a point near k = (0.14, −0.09, 0.03). Here k is in the reciprocal axes of the conventional cell.", "Between the two edge states r²SCAN gives a gap of 1.76 eV, one step of GW from it gives 2.97 and evGW₀ gives 3.29.", "One step keeps only the share Z of the correction, 0.73 at the top and 0.72 at the bottom, and iterating the levels restores part of the rest.", "Convergence: the first step is our DFT code's, extrapolated in its k-mesh and basis, with a remainder that is fitted to higher cutoffs in small cells. What the cycles add to it is VASP's, on 4 k-points with the screening cut off at 100 eV. The numerical error is about ±0.09 eV, its largest part from the first step's extrapolations."], "on_the_method": {"caveats": ["The numerical error is about ±0.09 eV, its largest part from the first step's extrapolations."], "uncertainty_of_the_calculation": {"band gap": "0.09 eV"}}}, "run_times": {"this_calculation": ["Our DFT code, G₀W₀@r²SCAN quasiparticle energies with their ground state, 3 runs (12 atoms): from 25 s (4 k-points, 883 bands, 100 eV screening cutoff) to 55 s (4 k-points, 996 bands, 105 eV screening cutoff) on 4 vCPUs (AMD EPYC), summing to 2.0 min.", "Our DFT code, G₀W₀@r²SCAN quasiparticle energies with their ground state, 2 runs (12 atoms): 49 s (4 k-points, 1,867 bands, 165 eV screening cutoff) and 52 s (18 k-points, 883 bands, 100 eV screening cutoff) on 16 vCPUs.", "Our DFT code, G₀W₀@r²SCAN quasiparticle energies with their ground state (12 atoms, 4 k-points, 3,597 bands, 260 eV screening cutoff): 78 s on 60 vCPUs (AMD EPYC).", "Our DFT code, r²SCAN+rVV10 single point with band energies (12 atoms, 32 k-points, bands at 10 k-points): 8 s on 4 vCPUs (AMD EPYC)."]}}